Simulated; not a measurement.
{"formula": "ZnSiAsP", "space_group": "Cc", "property": "electric field gradients and quadrupole couplings", "method": {"name": "r²SCAN", "program": "dft", "known_error": "In our tests on 74 crystals, 83 quadrupole couplings of various elements lay typically 10% from the measured ones, and within 25% four times in five, though small ones can be far off."}, "notes": ["The gradients are for atoms at rest. Vzz is the tensor's principal value of largest size. A coupling is the size of eQVzz/h, for the isotope's tabulated quadrupole moment Q (Stone, IAEA, INDC(NDS)-0833, 2021).", "The remaining notes are on the crystal's structure and ground state.", "The gap in r²SCAN is typically 20 to 30% too narrow, by our tests."], "caution": "Some of these results are doubtful; see the notes after them.", "values": {"sites": {"Zn": {"Vzz_1e21_V_per_m2": 1.9, "asymmetry": 0.42, "isotope": "67Zn", "quadrupole_coupling_size_MHz": 5.6, "highest_NQR_line_MHz": 1.63}, "Si": {"Vzz_1e21_V_per_m2": -0.25, "asymmetry": 0.83}, "As": {"Vzz_1e21_V_per_m2": -14.3, "asymmetry": 0.77, "Vzz_axis": "at 87° to its shortest bond (to Si)", "isotope": "75As", "quadrupole_coupling_size_MHz": 108, "highest_NQR_line_MHz": 59.0}, "P": {"Vzz_1e21_V_per_m2": -5.33, "asymmetry": 0.92}}}, "structure": {"cell": {"a": 7.771, "b": 7.766, "c": 6.576, "beta": 125.75}, "sites": [["Zn", "4a", 0, 0.1338, 0], ["Si", "4a", 0.0137, 0.3803, 0.4998], ["As", "4a", 0.1403, 0.1307, 0.7499], ["P", "4a", 0.1256, 0.3842, 0.2502]], "relaxed_in": "r²SCAN", "starting_structure": "a calculated one from the Open Quantum Materials Database"}, "ground_state": {"method": "r²SCAN", "program": "dft", "energy_above_hull_meV_per_atom": 4, "magnetic_order": "none"}, "notes_on_the_results": {"notes": ["By Löwdin's projections, As's p orbital along the axis of Vzz holds 1.60 electrons, and the two across it 1.21 each on average. These counts move charge from anions to cations, so they compare only between sites with like neighbours, and to about 0.03 electron. In our tests such counts followed large changes of a gradient, but not always those of about 10%.", "Where the asymmetry is near 1, Vzz's sign and axis say little."]}, "run_times": {"this_property": ["r²SCAN single point with electric field gradients (8 atoms, 245 k-points): 14 s on 4 vCPUs (AMD EPYC).", "r²SCAN single point (8 atoms, 245 k-points): 22 s on 4 vCPUs (AMD EPYC).", "Together these used 2.4 vCPU-minutes."]}}